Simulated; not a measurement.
{"formula": "LaPt10Bi", "space_group": "Pmmm", "property": "plasma frequency and Fermi velocity", "method": {"name": "r²SCAN", "program": "The DFT code and BoltzTraP2 26.3.1", "known_error": "In our tests on 28 metals, its plasma frequencies missed the measured ones by 13% in the median and were mostly too high, most of all in the magnets Fe and FeSn, at 1.7 and 2.6 times the measured."}, "notes": ["BoltzTraP2 interpolated the bands from 7920 irreducible k-points. The sums over the Fermi surface are at 300 K, without spin–orbit coupling. The plasma frequency is Drude's, unscreened. All electrons are taken to have one mean free path λ, which isn't calculated. Correlations that make electrons heavier are left out."], "structure": {"cell": {"a": 4.442, "b": 5.375, "c": 9.298}, "sites": [["La", "1a", 0, 0, 0], ["Pt", "1d", 0.5, 0, 0.5], ["Pt", "1f", 0.5, 0.5, 0], ["Pt", "2q", 0, 0, 0.3379], ["Pt", "2r", 0, 0.5, 0.1735], ["Pt", "4v", 0.5, 0.2476, 0.2479], ["Bi", "1g", 0, 0.5, 0.5]], "relaxed_in": "r²SCAN", "starting_structure": "a calculated one from the Alexandria database"}, "values": {"plasma_frequency_eV": 4.1, "rms_fermi_velocity_1e5_m_per_s": 4.2, "resistivity_times_mean_free_path_1e-16_ohm_m2": 13.1, "lowest_plasma_frequency_eV": 3.59, "highest_plasma_frequency_eV": 4.88, "resistivity_times_mean_free_path_along_best_axis_1e-16_ohm_m2": 9.21, "resistivity_times_mean_free_path_along_worst_axis_1e-16_ohm_m2": 17.4}, "ground_state": {"method": "r²SCAN", "program": "dft", "energy_above_hull_meV_per_atom": 48, "magnetic_order": "none"}, "notes_on_the_results": {"notes": ["The plasma frequency is 4.88 eV along a, 3.72 along c and 3.59 along b, with a root mean square of 4.10. On their own k-mesh, these sums have 0.68 states per eV and atom at the Fermi level.", "The resistivity times λ is 9.21 × 10⁻¹⁶ Ω m² along a, 15.8 along c and 17.4 along b, with a harmonic mean of 13.1."]}, "run_times": {"this_property": ["r²SCAN single point with band energies, 24 runs (12 atoms, 210 k-points): from 10 s (bands at 72 k-points) to 41 s (bands at 792 k-points) on 16 vCPUs, summing to 12 min.", "BoltzTraP2, band interpolation and Boltzmann transport, 5 runs (12 atoms, 9 bands): from 3 s (72 irreducible k-points) to 57 s (2,820 irreducible k-points) on 4 vCPUs (AMD EPYC), summing to 77 s.", "BoltzTraP2, band interpolation and Boltzmann transport (12 atoms, 9 bands, 7,920 irreducible k-points): 3.5 min on 32 vCPUs (Intel Xeon).", "Together these used 5.0 vCPU-hours."]}}